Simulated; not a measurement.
{"formula": "CaZr2Pd9", "space_group": "P4/mmm", "property": "relaxed structure and formation energy", "method": {"name": "r²SCAN", "program": "dft", "known_error": "On alloys and other crystals with few anions or none in our tests, it missed measured formation enthalpies by 0.05 eV per atom and volumes by 1.5% on average. Its competing phases and elements may have used any of our builds. Put on one zero, their energies agreed within 0.13 meV per atom in nine of ten, but about one magnetic run in fifty ended in another state."}, "notes": ["A learned potential took the relaxation's first steps, and DFT finished it. No distortion of lower symmetry was looked for, except any that an order of spins or orbitals brings, so the crystal may be unstable against one.", "The hull is built from a list of measured and predicted phases of these elements, in the same method. Most of those were relaxed by a learned potential and then loosely by DFT, which in a few left the potential's cell as it was.", "In our tests the cohesive energies of 22 transition metals missed by 0.4 eV per atom on average, and a compound carries its elements' errors in proportion.", "The states at the Fermi level are averaged over about 0.1 eV.", "A label such as Pd1 counts that element's sites, in the structure's order.", "Our list of phases has no other structure of this formula, so none was compared."], "structure": {"cell": {"a": 4.024, "c": 12.115}, "sites": [["Ca", "1a", 0, 0, 0], ["Zr", "2g", 0, 0, 0.3321], ["Pd", "1c", 0.5, 0.5, 0], ["Pd", "2e", 0, 0.5, 0.5], ["Pd", "2h", 0.5, 0.5, 0.3384], ["Pd", "4i", 0, 0.5, 0.1767]], "relaxed_in": "r²SCAN", "before_relaxation": {"source": "a calculated one from the Alexandria database", "space_group": "P4/mmm", "cell": {"a": 4.055, "c": 12.253}, "sites": [["Ca", "1a", 0, 0, 0], ["Zr", "2g", 0, 0, 0.3335], ["Pd", "1c", 0.5, 0.5, 0], ["Pd", "2e", 0, 0.5, 0.5], ["Pd", "2h", 0.5, 0.5, 0.3384], ["Pd", "4i", 0, 0.5, 0.1769]]}}, "values": {"formation_energy_eV_per_atom": -0.766, "energy_above_hull_meV_per_atom": 0, "cohesive_energy_eV_per_atom": 4.96, "band_gap_eV": 0.0, "states_at_fermi_level_per_eV_per_atom": 0.26, "unenhanced_sommerfeld_coefficient_mJ_per_K2_per_mol_of_atoms": 0.62, "density_g_per_cm3": 9.99, "volume_Å3_per_atom": 16.34, "magnetic_order": "none", "dimensions_of_bonding": 3, "is_polar": false, "nearest_neighbours_Å": {"Zr–Pd": 2.76, "Pd–Pd": 2.81, "Ca–Pd": 2.85}, "neighbours": {"Ca": "12 Pd (4 at 2.85 and 8 at 2.94 Å) [cuboctahedron]", "Zr": "12 Pd (4 at 2.76, 4 at 2.85 and 4 at 2.86 Å) [cuboctahedron]", "Pd1": "4 Ca at 2.85 Å and 8 Pd at 2.94 Å [cuboctahedron]", "Pd2": "8 Pd (4 at 2.81 and 4 at 2.85 Å) and 4 Zr at 2.86 Å [cuboctahedron]", "Pd3": "8 Pd at 2.81 Å and 4 Zr at 2.85 Å [cuboctahedron]", "Pd4": "2 Zr at 2.76 Å, 8 Pd (2 at 2.81, 4 at 2.85 and 2 at 2.94 Å) and 2 Ca at 2.94 Å [cuboctahedron]"}, "lowest_mixture_of_other_formulas": [{"formula": "CaZrPd6", "space_group": "P4/mmm", "share_of_atoms": 0.667, "formation_energy_eV_per_atom": -0.713, "structure_is_from": "Alexandria"}, {"formula": "ZrPd3", "space_group": "P6_3/mmc", "share_of_atoms": 0.333, "formation_energy_eV_per_atom": -0.847, "structure_is_from": "the Materials Project"}], "energy_above_that_mixture_meV_per_atom": -9}, "notes_on_the_results": {"notes": ["The formation energy is relative to fcc Ca, ω-Zr (lower in r²SCAN than its usual form) and fcc Pd (ferromagnetic in r²SCAN, unlike the real metal; the moments lower that metal by about 10 meV per Pd atom).", "The relaxed crystal is itself among the listed phases, one from Alexandria.", "No lower state came from starting with parallel spins."]}, "run_times": {"relaxation_and_ground_state": ["The learned potential PET-MAD, first guess at the structure, which DFT may not use (12 atoms): 13 s on 4 vCPUs (AMD EPYC).", "r²SCAN single point, 5 runs (12 atoms): from 9 s (144 k-points, light settings) to 19 s (432 k-points) on 4 vCPUs (Intel Xeon), summing to 79 s.", "r²SCAN relaxation, 2 runs (12 atoms, 4 steps): 6 s (243 k-points) and 10 s (432 k-points) on 16 vCPUs (AMD EPYC).", "r²SCAN single point with band energies (12 atoms, 256 k-points, bands at 115 k-points): 7 s on 16 vCPUs (AMD EPYC).", "Together these used 12 vCPU-minutes."]}}